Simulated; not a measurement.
{"formula": "Ti6ZnAl", "space_group": "P4/mmm", "property": "Bader charges", "method": {"name": "r²SCAN, with Bader's analysis of the density", "program": "our DFT code", "known_error": "In our tests on over 100 crystals, our DFT code's and VASP's mean charges of an element differed by 0.01 e in the median, and by about 0.3 e at most, in perchlorates, where our DFT code's match a calculation with all the electrons."}, "notes": ["A Bader charge is not an oxidation state: in a salt it's usually smaller, and in an alloy it also counts how the atoms share the space.", "Our own script averages the atoms' charges, and gives any maximum of the density on a bond between two like atoms of a non-metal or metalloid to those atoms.", "Electrons between the atoms, as in an electride, count as an atom's unless the density has a maximum there.", "The remaining notes are on the crystal's structure and ground state.", "r²SCAN can give a metal moments that are too large, or that the real one lacks, and can choose the wrong order."], "values": {"mean_charges_e": {"Ti": 0.49, "Zn": -1.56, "Al": -1.39}, "mean_basin_volumes_Å3": {"Ti": 14.5, "Zn": 21.6, "Al": 22.3}}, "structure": {"cell": {"a": 4.041, "c": 8.023}, "sites": [["Ti", "1a", 0, 0, 0], ["Ti", "1b", 0, 0, 0.5], ["Ti", "4i", 0, 0.5, 0.2491], ["Zn", "1c", 0.5, 0.5, 0], ["Al", "1d", 0.5, 0.5, 0.5]], "relaxed_in": "r²SCAN", "starting_structure": "a calculated one from the Alexandria database"}, "ground_state": {"method": "r²SCAN", "program": "our DFT code", "energy_above_hull_meV_per_atom": 20, "magnetic_order": "antiferromagnetic"}, "run_times": {"this_property": ["Our DFT code, r²SCAN single point with Bader charges (8 atoms, 648 k-points, spin-polarised): 1.9 min on 4 vCPUs (AMD EPYC)."]}}